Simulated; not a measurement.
{"formula": "Sc2MoAl3", "space_group": "R-3m", "property": "magnetic moments under pressure", "method": {"name": "r²SCAN, from cells of slightly less and more volume with the shape and atoms relaxed, at 0 K", "program": "dft", "known_error": "In our tests of r²SCAN on three strongly magnetic metals, the net moment's fall with pressure was within 12% of the measured one in two of them, but three times too small in YFe₂, and in 29 crystals whose d ln m/d ln V was 1 or more, another meta-GGA found no magnetic order in half, and typically differed by a factor of two in the rest."}, "notes": ["The remaining notes are on the crystal's structure and ground state.", "r²SCAN can give a metal moments that are too large, or that the real one lacks, and can choose the wrong order."], "caution": "The crystal's structure or ground state is in some doubt; see the notes after the results.", "structure": {"cell": {"a": 5.372, "c": 13.026}, "sites": [["Sc", "6c", 0, 0, 0.3711], ["Mo", "3a", 0, 0, 0], ["Al", "9d", 0.5, 0, 0.5]], "relaxed_in": "r²SCAN", "starting_structure": "a calculated one from the Alexandria database"}, "values": {"log_moment_slope_with_log_volume": 1.21, "hydrostatic_bulk_modulus_GPa": 112}, "ground_state": {"method": "r²SCAN", "program": "dft", "energy_above_hull_meV_per_atom": 0, "magnetic_order": "antiferromagnetic", "kind_of_order_is_decided_in_this_method": false}, "notes_on_the_results": {"notes": ["With 2% less and more volume (steps of 0.02 in ln V), and the shape and atoms relaxed, in the same magnetic order, the pressure changes by +2.33 and −2.16 GPa, which is a bulk modulus of 112 GPa. Each 1% of volume changes a by 0.38% and c by 0.25%.", "The integral of the spin density's size, which is 0.14 μB per atom, changes by −2.45% when squeezed and by +2.39% when stretched, so d ln m/d ln V is 1.21.", "The remaining notes are on the crystal's structure and ground state.", "The magnetic order is undecided, since the lowest states are too close to rank with confidence."]}, "run_times": {"this_property": ["r²SCAN relaxation in a fixed cell, 7 runs (12 atoms, 405 k-points, spin-polarised): from 24 s (1 step) to 53 s (3 steps) on 16 vCPUs, summing to 4.6 min."]}}